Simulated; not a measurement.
{"formula": "AgSbTe", "space_group": "C2/m", "property": "relaxed structure and formation energy", "method": {"name": "r²SCAN+rVV10", "program": "dft", "known_error": "On compounds with a large volume per atom in our tests, it missed measured formation enthalpies by 0.06 eV per atom and volumes by 1.7% on average. Its competing phases and elements may have used one too. Put on one zero, their energies agreed within 0.13 meV per atom in nine of ten, but about one magnetic run in fifty ended in another state."}, "notes": ["A learned potential took the relaxation's first steps, and DFT finished it. No distortion of lower symmetry was looked for, except any that an order of spins or orbitals brings, so the crystal may be unstable against one.", "The values with spin–orbit coupling rest on a further run, with no atom moved. All the others leave it out.", "The hull is built from a list of measured and predicted phases of these elements, in the same method. Most of those were relaxed by a learned potential and then loosely by DFT, which in a few left the potential's cell as it was.", "In our tests the cohesive energies of 22 transition metals missed by 0.4 eV per atom on average, and a compound carries its elements' errors in proportion.", "The states at the Fermi level are averaged over about 0.1 eV.", "The formation energy is relative to fcc Ag, rhombohedral Sb and trigonal Te.", "Our list of phases has no other structure of this formula, so none was compared."], "values": {"formation_energy_eV_per_atom": -0.027, "energy_above_hull_meV_per_atom": 50, "cohesive_energy_eV_per_atom": 2.85, "band_gap_eV": 0.0, "states_at_fermi_level_per_eV_per_atom": 0.21, "unenhanced_sommerfeld_coefficient_mJ_per_K2_per_mol_of_atoms": 0.5, "density_g_per_cm3": 7.1, "volume_Å3_per_atom": 27.86, "magnetic_order": "none", "formation_energy_with_spin_orbit_eV_per_atom": -0.023, "band_gap_with_spin_orbit_eV": 0.0, "states_at_fermi_level_with_spin_orbit_per_eV_per_atom": 0.2, "dimensions_of_bonding": 3, "is_polar": false, "nearest_neighbours_Å": {"Ag–Ag": 2.76, "Ag–Te": 2.76, "Sb–Te": 2.88}, "neighbours": {"Ag": "3 Ag (2 at 2.76 and 1 at 3.11 Å) and 4 Te (2 at 2.76, 1 at 3.07 and 1 at 3.25 Å) [AgTe₄, with angles of 74, 97, 112 and 124°; 2 more Te at 3.87 Å]", "Sb": "3 Te (1 at 2.88 and 2 at 3.66 Å) and 3 Sb (2 at 2.96 and 1 at 3.15 Å) [2 more Te at 4.35 Å]", "Te": "4 Ag (2 at 2.76, 1 at 3.07 and 1 at 3.25 Å) and 3 Sb (1 at 2.88 and 2 at 3.66 Å)"}, "lowest_mixture_of_other_formulas": [{"formula": "Ag2Te", "space_group": "P2_1/c", "share_of_atoms": 0.5, "formation_energy_eV_per_atom": -0.081, "structure_is_from": "the Materials Project"}, {"formula": "Sb8Te9", "space_group": "R-3m", "share_of_atoms": 0.315, "formation_energy_eV_per_atom": -0.115}, {"formula": "Sb", "share_of_atoms": 0.185}], "energy_above_that_mixture_meV_per_atom": 50}, "structure": {"cell": {"a": 7.79, "b": 4.579, "c": 9.373, "beta": 89.98}, "sites": [["Ag", "4i", 0.1852, 0, 0.0618], ["Sb", "4i", 0.1776, 0, 0.5801], ["Te", "4i", 0.4301, 0, 0.8048]], "relaxed_in": "r²SCAN+rVV10", "before_relaxation": {"source": "a calculated one from the Alexandria database", "space_group": "C2/m", "cell": {"a": 8.063, "b": 4.604, "c": 9.609, "beta": 90.29}, "sites": [["Ag", "4i", 0.2271, 0, 0.0829], ["Sb", "4i", 0.1766, 0, 0.5773], ["Te", "4i", 0.4161, 0, 0.809]]}}, "notes_on_the_results": {"notes": ["No lower state came from starting with parallel spins.", "Its electrons could fill whole bands, but these overlap the next by at least 0.84 eV."]}, "run_times": {"relaxation_and_ground_state": ["The learned potential PET-MAD, first guess at the structure, which DFT may not use (6 atoms): 11 s on 4 vCPUs (Intel Xeon).", "r²SCAN+rVV10 single point, 4 runs (6 atoms): from 7 s (192 k-points, light settings) to 33 s (50 k-points, spin-polarised) on 4 vCPUs, summing to 99 s.", "r²SCAN+rVV10 single point (6 atoms, 192 k-points, spin-polarised, light settings): 3 s on one H100 GPU.", "r²SCAN+rVV10 relaxation (6 atoms, 243 k-points, 11 steps): 13 s on 16 vCPUs (AMD EPYC).", "r²SCAN+rVV10 relaxation (6 atoms, 512 k-points, 7 steps): 58 s on 4 vCPUs (Intel Xeon 6975P-C).", "r²SCAN+rVV10 single point with band energies (6 atoms, 288 k-points, bands at 341 k-points): 31 s on 4 vCPUs (Intel Xeon 6975P-C).", "r²SCAN+rVV10 single point with density of states (6 atoms, 144 k-points, 1,152-point k-mesh for the density of states): 13 s on 4 vCPUs (AMD EPYC).", "r²SCAN+rVV10+SOC single point with density of states (6 atoms, 144 k-points, 1,152-point k-mesh for the density of states): 24 s on 16 vCPUs (AMD EPYC).", "Together these used 24 vCPU-minutes and 3 s of an H100."]}}